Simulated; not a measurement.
{"material": "amorphous Si₈Ge₆Se₇₂S₁₄", "family": "selector and phase-change alloys", "design": {"base": "Se", "second": "Ge", "second_percent": 6, "third": "S", "third_percent": 14, "fourth": "Si", "fourth_percent": 8}, "nominal_atomic_percent": {"Ge": 6.0, "S": 14.0, "Se": 72.0, "Si": 8.0}, "method": "One cell of this glass, which learned potentials quenched from the melt and DFT then relaxed. One cell's values scatter about the glass's. The melts were cooled under a load, which was chosen to bring six trial glasses near their measured densities. So fast a quench leaves more disorder than a real glass has, and the composition may really crystallise or unmix. VASP then calculated the cells in r²SCAN+rVV10 at one k-point, without spin. A cell counts as relaxed if no force is over 0.15 eV/Å. A learned potential proposes how the ions follow a strain or a field, and directions in which it slides are pinned. That can leave one cell's modulus a fifth too high. The moduli are Voigt's averages, an upper bound. Neighbours are counted within 0.4 Å of the sum of their covalent radii but not across four-membered rings, and their means are over the atoms. The mean bond length averages each kind of bond's median. The formation energy is from the elements' crystals and molecules, whose runs had their own cutoff and k-meshes, with no correction. The electrons' responses are plain r²SCAN's. The spectrum is of independent electrons on a finer mesh, with the empty bands raised by HSE06's shift. Tauc's line is fitted where α is 100,000 to 400,000 per cm. The index is at 1550 nm, from that spectrum alone. The index leaves out the defects' absorption, below the Tauc gap or under 0.25 eV in r²SCAN. A nearly gapless cell's index can be a fifth from the others'.", "check_against_measurements": {"summary": "Against measurements on chalcogenide films and glasses, this method's mean error, and its root-mean-square error in a change, were: density 3% low and 4% (32 cases, and 1 with no value); Young's modulus 14% low and 20% (32 cases); index 7% high and 11% (18 cases); dielectric constant κ 4% high and 24% (8 cases, and 2 with no value); Tauc gap 22% low and 29% (27 cases). Over amorphous materials of all sorts, they were 1% high and 2% for 50 bond lengths, and 1% high and 13% for 53 coordination numbers. Between like materials the Tauc gap did no better than predicting no change. There were too few cases to judge dielectric constant κ. No formation energy or thermal conductivity was compared.", "properties": {"density": {"bar": "met", "least_change_taken_as_resolved": "10%"}, "Young's modulus": {"bar": "missed, with an error in a change of 20%, against a bar of 13% and 44% for predicting no change", "least_change_taken_as_resolved": "22%"}, "refractive index": {"bar": "missed, with an error in a change of 11%, against a bar of 3.5% and 22% for predicting no change", "least_change_taken_as_resolved": "13%"}, "mean bond length": {"bar": "missed, with an error in a change of 2.7% among films, against a bar of 2% and 22% for predicting no change", "least_change_taken_as_resolved": "4%"}, "mean coordination number": {"bar": "missed, with an error in a change of 13% (15% among films), against a bar of 10% and 69% for predicting no change", "least_change_taken_as_resolved": "17%"}}, "failed": {"Tauc gap, between like materials": "an error in a change of 29%, against a bar of 9% and 24% for predicting no change"}}, "atoms_in_the_cell": {"Ge": 6, "S": 14, "Se": 72, "Si": 8}, "density_g_per_cm3": 3.729, "youngs_modulus_gpa": 10.463, "mean_coordination": 2.28, "mean_bond_length_angstrom": 2.307, "formation_energy_ev_per_atom": -0.104, "static_dielectric_constant": 6.736, "refractive_index": 2.357, "bulk_modulus_gpa": 10.296, "shear_modulus_gpa": 3.932, "electronic_dielectric_constant": 5.6, "hse06_gap_between_levels_at_gamma_ev": 2.095, "failures": [], "structure_from_the_learned_potential": {"cubic_cell_side_angstrom": 14.46, "positions_angstrom": {"Ge": [[2.013, 13.606, 9.325], [0.984, 1.789, 3.107], [10.614, 8.562, 11.504], [5.908, 9.863, 7.305], [8.793, 10.78, 9.444], [8.297, 12.15, 1.539]], "S": [[8.606, 8.732, 12.441], [3.596, 8.58, 11.439], [3.984, 8.267, 2.792], [9.093, 12.061, 11.256], [13.824, 2.471, 0.308], [12.89, 6.087, 6.595], [2.836, 3.468, 6.893], [9.775, 11.368, 0.037], [11.704, 14.04, 0.828], [12.127, 1.16, 10.061], [8.996, 0.794, 8.692], [12.415, 11.97, 3.539], [8.945, 8.874, 5.741], [5.965, 11.726, 6.002]], "Se": [[10.064, 6.161, 3.395], [13.574, 11.938, 10.148], [9.405, 9.523, 3.728], [6.362, 10.829, 1.289], [8.084, 4.098, 13.921], [14.277, 3.823, 8.916], [10.38, 1.488, 6.977], [7.003, 4.649, 1.466], [6.636, 9.829, 9.574], [1.999, 6.837, 5.379], [6.878, 8.105, 5.987], [2.89, 10.107, 5.65], [0.837, 13.778, 5.822], [4.865, 7.53, 0.881], [1.076, 11.398, 8.992], [2.413, 0.442, 4.455], [2.427, 5.08, 2.002], [1.952, 3.925, 11.356], [3.629, 9.413, 7.782], [12.377, 9.323, 12.918], [1.247, 1.334, 0.777], [6.267, 11.09, 13.4], [0.165, 12.52, 12.17], [13.496, 3.981, 6.689], [7.889, 2.396, 4.264], [0.959, 10.167, 2.977], [4.208, 6.114, 8.428], [12.331, 5.365, 3.017], [10.519, 2.706, 1.342], [5.119, 13.021, 11.245], [9.733, 5.006, 5.38], [9.447, 0.802, 4.982], [12.223, 11.911, 5.693], [4.165, 0.138, 1.258], [13.196, 1.224, 3.669], [9.588, 0.789, 12.588], [5.795, 1.3, 4.624], [4.386, 13.668, 9.101], [13.203, 6.995, 1.664], [7.064, 6.981, 1.516], [12.375, 3.408, 10.163], [11.226, 6.295, 11.441], [10.777, 6.184, 7.153], [2.919, 5.39, 12.95], [5.087, 5.306, 4.71], [6.351, 3.995, 12.357], [3.736, 2.721, 10.424], [2.373, 10.48, 11.798], [13.453, 9.828, 6.179], [13.869, 5.897, 14.091], [0.925, 4.12, 3.563], [0.013, 12.422, 2.971], [0.309, 7.165, 10.847], [7.808, 5.973, 9.583], [6.199, 2.981, 7.682], [1.337, 14.443, 11.489], [13.68, 9.006, 4.056], [9.1, 12.025, 7.464], [2.596, 10.42, 14.132], [3.806, 12.262, 5.871], [4.324, 1.279, 13.666], [10.609, 9.274, 9.251], [6.176, 6.079, 11.424], [6.047, 0.404, 12.371], [9.08, 11.915, 3.738], [0.862, 0.574, 7.816], [4.596, 1.983, 2.758], [7.63, 13.838, 7.815], [7.975, 0.037, 1.336], [1.391, 8.351, 14.337], [7.945, 3.743, 9.188], [11.928, 0.433, 12.066]], "Si": [[3.4, 6.392, 3.61], [3.508, 5.435, 6.366], [2.055, 7.418, 12.313], [9.937, 0.71, 0.376], [12.422, 1.485, 1.546], [4.239, 3.826, 8.486], [8.488, 10.813, 12.882], [13.089, 7.215, 12.399]]}}, "structure_relaxed_by_dft": {"cubic_cell_side_angstrom": 14.464, "positions_angstrom": {"Ge": [[2.079, 13.83, 9.263], [1.1, 1.795, 3.056], [10.552, 8.424, 11.484], [5.966, 9.779, 7.198], [8.773, 10.759, 9.441], [8.235, 12.121, 1.537]], "S": [[8.546, 8.618, 12.454], [3.565, 8.631, 11.432], [3.822, 8.433, 2.716], [9.106, 11.947, 11.312], [13.894, 2.26, 0.231], [12.996, 6.038, 6.81], [2.94, 3.519, 6.787], [9.723, 11.234, 0.098], [11.686, 13.951, 1.043], [11.878, 0.578, 10.07], [8.889, 0.991, 8.423], [12.477, 12.142, 4.218], [9.146, 8.971, 5.817], [6.073, 11.527, 5.755]], "Se": [[10.109, 6.251, 3.396], [13.754, 12.01, 10.303], [9.511, 9.57, 3.767], [6.262, 10.851, 1.283], [8.032, 4.191, 14.078], [13.705, 3.671, 9.37], [10.352, 1.67, 6.744], [6.893, 4.771, 1.572], [6.545, 9.979, 9.507], [1.852, 6.881, 5.354], [7.151, 8.023, 6.064], [2.849, 10.266, 5.608], [0.998, 13.835, 5.808], [4.731, 7.586, 0.863], [1.241, 11.572, 9.067], [2.56, 0.509, 4.428], [2.479, 5.173, 1.983], [2.054, 3.933, 11.313], [3.656, 9.398, 7.646], [12.33, 9.194, 12.883], [1.314, 1.158, 0.764], [6.235, 11.04, 13.394], [0.385, 12.789, 12.222], [13.714, 3.968, 7.048], [7.973, 2.528, 4.03], [0.539, 9.946, 3.029], [4.033, 6.198, 8.48], [12.332, 5.32, 2.994], [10.609, 2.678, 1.3], [5.217, 13.1, 11.082], [9.83, 4.996, 5.334], [9.467, 0.849, 4.793], [12.835, 11.871, 6.333], [4.298, 0.074, 1.189], [13.321, 1.269, 3.696], [9.57, 0.493, 12.736], [5.837, 1.653, 4.501], [4.463, 13.802, 8.964], [13.396, 6.862, 1.686], [6.929, 7.116, 1.551], [11.585, 2.769, 9.845], [11.24, 6.175, 11.318], [10.838, 6.102, 7.171], [2.966, 5.396, 12.925], [5.059, 5.606, 4.75], [6.385, 4.007, 12.407], [3.846, 2.758, 10.339], [2.45, 10.571, 11.859], [13.41, 9.434, 6.364], [13.851, 5.779, 14.053], [0.912, 4.133, 3.417], [14.388, 12.344, 3.157], [0.314, 7.103, 10.819], [7.748, 6.141, 9.682], [6.274, 3.312, 7.527], [1.341, 0.302, 11.347], [13.142, 9.051, 4.117], [9.342, 12.095, 7.584], [2.553, 10.394, 14.202], [3.995, 12.298, 5.805], [4.301, 1.19, 13.596], [10.49, 9.138, 9.222], [6.057, 6.076, 11.458], [6.097, 0.441, 12.282], [9.047, 11.934, 3.726], [0.833, 0.707, 7.751], [4.675, 2.054, 2.527], [7.744, 13.842, 7.61], [7.939, 0.018, 1.402], [1.317, 8.349, 14.284], [7.928, 3.929, 9.16], [11.898, 0.151, 12.189]], "Si": [[3.325, 6.561, 3.616], [3.431, 5.562, 6.362], [2.046, 7.411, 12.283], [9.953, 0.629, 0.498], [12.484, 1.417, 1.579], [4.267, 3.925, 8.418], [8.469, 10.696, 12.917], [13.067, 7.1, 12.353]]}}, "run_times": ["melt and quench on a learned NEP in LAMMPS, and an anneal on PET-MAD-S 1.6, 6 runs (100 atoms): 638 to 738 s each on 4 vCPUs (Intel Xeon).", "r²SCAN+rVV10 relaxation in VASP, 6 runs (100 atoms): 639 to 1,263 s each on 16 vCPUs (AMD EPYC, Intel Xeon).", "r²SCAN response to a field in VASP, 4 runs (100 atoms): 1,166 to 2,573 s each on 16 vCPUs (AMD EPYC).", "r²SCAN+rVV10 force constants in VASP, 4 runs (100 atoms): 471 to 619 s each on 16 vCPUs (AMD EPYC).", "r²SCAN+rVV10 elastic constants in VASP, 5 runs (100 atoms): 686 to 1,651 s each on 16 vCPUs (AMD EPYC, Intel Xeon).", "HSE06 levels in VASP, 4 runs (100 atoms): 117 to 239 s each on 16 vCPUs (AMD EPYC).", "r²SCAN optical spectrum in VASP, 4 runs (100 atoms): 462 to 776 s each on 16 vCPUs (AMD EPYC, Intel Xeon).", "r²SCAN+rVV10 elastic constants in VASP, with no result: 707 s on 16 vCPUs (AMD EPYC)."]}